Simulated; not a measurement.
{"formula": "WC", "space_group": "P-6m2", "property": "surface energy and work function", "of": {"face": "(0 0 0 1)", "termination": "half a plane of C, with W at 1.42 Å beneath it as cut"}, "method": {"name": "r²SCAN on a slab", "program": "dft", "known_error": "In our r²SCAN tests, work functions were 0.2 eV too low on average and up to 0.7 (37 faces of 16 crystals), and five elements' mean surface energies within 21% of measurement; compounds' are untested."}, "notes": ["The surface stress is rough: in our test on one face of a metal, it went from 0.8 to 1.9 N/m with the mesh and the thickness.", "The cut leaves half of one plane on each side, and a face that ends in a whole plane can have very different values.", "The cut breaks 40.8 W–C (2.20 Å) and 13.6 W–W (2.84 Å) bonds per nm², for the two new faces together.", "The slab is bare and stoichiometric. A learned potential (PET-OMat) chose its cut and starting positions, from which r²SCAN relaxed it. A reconstruction may have been missed, and no other thickness was tried.", "The values leave out spin–orbit coupling."], "structure": {"cell": {"a": 2.912, "c": 2.836}, "sites": [["W", "1a", 0, 0, 0], ["C", "1d", "1/3", "2/3", 0.5]], "relaxed_in": "r²SCAN", "starting_structure": "a measured one from the Crystallography Open Database", "slab": {"atoms": 24, "thickness_A": 17.0, "surface_cell": {"a": 2.91, "b": 5.04, "gamma": 90.0}}}, "values": {"surface_energy_J_per_m2": 4.65, "work_function_eV": 5.97, "tensile_surface_stress_averaged_over_directions_N_per_m": 1.3, "outer_atoms_move_out_from_slab_middle_A": {"C": -0.29}}, "measured": ["Measured on WC (P-6m2): mean surface energy 2.8 J/m².", "Measured on WC (P-6m2): work function 4.3 eV.", "Measured on WC (P-6m2): work function 4.3 eV (approximate value).", "Measured on WC (P-6m2): work function 3.6 eV (298 K)."], "ground_state": {"method": "r²SCAN", "program": "dft", "energy_above_hull_meV_per_atom": 0, "magnetic_order": "none"}, "run_times": {"this_property": ["The learned potential PET-OMat, first guess at the structure, which DFT may not use (2 atoms): 9 s on 4 vCPUs (AMD EPYC).", "The learned potential PET-OMat, screening and relaxations of candidate slabs, 3 runs (at most 112 atoms): from 15 s (1 face) to 82 s (12 faces) on 16 vCPUs, summing to 2.1 min.", "r²SCAN relaxation in a fixed cell, 3 runs (cell with vacuum): from 50 s (16 atoms, 169 k-points, 5 steps) to 1.9 min (24 atoms, 104 k-points, 6 steps) on 16 vCPUs, summing to 4.1 min.", "r²SCAN single point, 3 runs (cell with vacuum): from 10 s (12 atoms, 380 k-points) to 24 s (24 atoms, 209 k-points) on 16 vCPUs (AMD EPYC), summing to 50 s.", "r²SCAN single point, 3 runs: from 11 s (4 atoms, 4,807 k-points) to 28 s (2 atoms, 12,635 k-points) on 4 vCPUs (AMD EPYC), summing to 52 s.", "Together these used 1.9 vCPU-hours.", "These runs were for 3 cuts of its faces together."]}}